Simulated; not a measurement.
{"property": "hyperfine couplings of a paramagnetic defect, as ESR and ENDOR would see them", "host": "β-Si₃N₄", "formula": "Si3N4", "defect": "N on a site of Si", "symbol": "N_Si", "charge": 2, "spin_S": "1/2", "method": "Every coupling is calculated by DFT, and not measured, in the plane-wave PAW program VASP 6.6.1 (a patched build), with the tensors as in Szász, Hornos, Marsman and Gali (Phys. Rev. B 88, 075202). Each is under its method's name: the screened hybrid HSE06; DD-PBE0, an unscreened hybrid with a share of 1/ε∞ = 0.248 of exact exchange (with ε∞ from r²SCAN in our DFT code); the meta-GGA r²SCAN; or the GGA PBEsol. With less exact exchange a trapped carrier tends to spread further. The cell has 168 sites, on r²SCAN's lattice from our DFT code, with the Γ point alone, a cutoff of 400 eV and the PAW files N and Si_GW. The starting structure and the spin came from an earlier search over sites, shapes and spins, in r²SCAN and HSE06 in our DFT code. HSE06 relaxed it at that spin, aiming at forces under 0.05 eV/Å. Each method was then made self-consistent at that one structure and spin, from HSE06's orbitals. The contact term includes VASP's perturbative term for the core's polarisation at N, which VASP finds with a GGA's potential in every method. It leaves out the frozen core's polarisation at Si. The calculation is scalar-relativistic, with no spin–orbit coupling, and so has no g shift and no orbital term. It has no vibrations either. Nuclear spins, moments and abundances are from EasySpin's table, after Stone (IAEA INDC(NDS)-0658 and 0650).", "lab_check": "For nuclei other than transition-metal guests' own, the method passed its check against 73 measured couplings of 45 centres: HSE06's median error in a coupling's size was 7%, with 65 within 30%. DD-PBE0's was 7%, r²SCAN's 10% and PBEsol's 19%. HSE06's median error in 16 measured quadrupole couplings' sizes was 8%, and 58 of 71 centres had the point group of their source's model. Signs weren't checked, and many of the measured values were read from abstracts or from others' tables. Another 8 measured centres have no finished calculation.", "known_error": "In tests in HSE06 on a few centres, the largest coupling of the atom with the most spin changed by up to 7% in a cell twice as large (5 centres, in SiC, AlN, Si₃N₄ and HfO₂), by up to 3% with a higher cutoff and finer grids (9 centres), and by under 1% when relaxed further (10). In the first two of those tests, weaker couplings changed by up to 11% and 6%. All of those were at the Γ point. For five more centres in smaller cells of InGaZnO₄, In₂O₃ and ZnO, three of them at a mean-value point, the higher cutoff and finer grids changed none by over 4%. In narrower gaps the spin reaches further, and the errors are larger: for Se⁺ in Si, in PBEsol, 512 sites on a mesh changed the nearest Si's coupling by about 20%, and a weaker one by over a factor of two. Each PAW file was tested on a few small radicals or free ions, against all-electron X2C in PySCF in the same functional, with the coupling's operator by our own code. Each isotope below has VASP's error in a for the worst test with s-like spin, and for the worst with pure p or d spin, whose a comes from polarisation alone, where there was such a test. Those errors are percentages of the all-electron HSE06 value, and a positive one lies on the side away from zero. With p or d spin, much of r²SCAN's and PBEsol's difference from HSE06 in a is this error in the core's treatment, so b and the atoms' spins compare the functionals more fairly. The field gradients weren't tested in that way. Quadrupole couplings of B, Zn, Ga, Ge and In may be somewhat off. Searching 47 defects again, with three times the random moves, found a state that was over 0.1 eV lower at 5 of their 154 stable charges (3%), all in oxides.", "definitions": "Couplings are for H = S·A·I, with the state's whole spin S, and include the sign of the isotope's magnetic moment. The isotropic part a is the contact term. The axial part b is half of the dipolar principal value of largest size, so an axial tensor has a + 2b along its axis and a − b across it. At g = 2, 28.0 MHz splits a line by 1 mT. Vzz is the electric field gradient's principal value of largest size, and η is |Vxx − Vyy|/|Vzz|. In the methods other than HSE06, b and Vzz are from the principal values whose axes lie nearest to HSE06's. An atom's spin is the net spin, in electrons, of all the space that is nearer to it than to any other atom, so a vacancy's is shared among its neighbours. The parts by angular momentum are those within its PAW sphere, which misses much of a diffuse orbital and can take in some of a neighbour's. Places are in Å from the defect's middle. They and the axes are in the Cartesian frame of the primitive cell below. A small v is a vacancy.", "structure_in_HSE06": {"in_words": "One N lies 0.73 Å from a 4-fold site of Si, with 3 N at 1.33 to 1.35 Å.", "atoms_as_element_x_y_z_spin": ["N 0.00 0.00 0.00 0.00", "N -0.73 -1.12 0.00 0.00", "N 0.35 0.56 1.18 0.00", "N 0.35 0.56 -1.18 0.00", "N 2.12 -1.46 0.00 0.79"]}, "spin_on_all_atoms_by_element": {"HSE06": {"N": 0.98, "Si": 0.02}, "DD-PBE0": {"N": 0.98, "Si": 0.02}, "r²SCAN": {"N": 0.98, "Si": 0.01}, "PBEsol": {"N": 0.97, "Si": 0.03}}, "isotopes": {"¹⁴N": {"I": "1", "γ/2π_MHz/T": 3.078, "Q_barn": 0.02044, "natural_abundance_percent": 99.632, "tests_on_radicals": {"with s-like spin": {"all_electron_a_in_HSE06_MHz": 127, "VASP's_error_percent": {"HSE06": 2, "r²SCAN": 13, "PBEsol": 5}}, "with pure p spin": {"all_electron_a_in_HSE06_MHz": 26.2, "VASP's_error_percent": {"HSE06": 6, "r²SCAN": 67, "PBEsol": 22}}, "VASP's_error_in_b_in_HSE06_percent": 3}}, "²⁹Si": {"I": "1/2", "γ/2π_MHz/T": -8.465, "natural_abundance_percent": 4.6832, "tests_on_radicals": {"with s-like spin": {"all_electron_a_in_HSE06_MHz": -416, "VASP's_error_percent": {"HSE06": 1, "r²SCAN": -5, "PBEsol": 2}}, "with pure p spin": {"all_electron_a_in_HSE06_MHz": -145, "VASP's_error_percent": {"HSE06": 3, "r²SCAN": -15, "PBEsol": 8}}, "VASP's_error_in_b_in_HSE06_percent": -1}}}, "about_the_shells": "No symmetry was imposed on the runs. The approximate point group has those of the crystal's operations that keep the nearby atoms within 0.07 Å (0.2 Å in a flexible network, if its bonds match), and the main spins and their couplings within 15%, in HSE06 or on a mesh if one was run. Spins and tensors are averaged over it, since the supercell and its k-point often have less symmetry than the defect. Where they split like nuclei by more than that, the group found is too low. A shell is the nuclei of one element that lie about as far from the defect's middle and whose principal values match within about 5% of the largest, by symmetry or by chance. Its values are their mean, and its place, neighbours and axis are those of one of them. Only the defect's own atoms, those with the most spin and the most strongly coupled are given, and none that lies nearly as close to the defect's image in the next cell. The values are for one frozen structure, whose spin can be gathered on fewer atoms than ESR finds. A real centre that hops or tunnels between like distortions shows their average, and one on another of the host's sites may differ.", "approximate_point_group": "Cs", "shells": [{"nucleus": "¹⁴N", "count": 1, "role": "the defect's own", "place_Å": "0.00 0.00 0.00", "from_the_nearest_atom_with_the_most_spin_Å": 2.58, "neighbours": "3 N at 1.33 to 1.35 Å", "spin_on_each_atom": {"HSE06": -0.001, "DD-PBE0": -0.001, "r²SCAN": -0.001, "PBEsol": -0.001}, "isotropic_a_MHz": {"HSE06": -0.15, "DD-PBE0": -0.16, "r²SCAN": -0.19, "PBEsol": -0.13}, "core's_part_of_a_in_HSE06_MHz": -0.01, "axial_b_MHz": {"HSE06": 0.21, "DD-PBE0": 0.21, "r²SCAN": 0.2, "PBEsol": 0.19}, "principal_values_in_HSE06_MHz": [-0.42, -0.3, 0.26], "axis_of_b_in_HSE06": "0.85 -0.53 0.00", "quadrupole_coupling_eQVzz/h_MHz": {"HSE06": -0.59, "DD-PBE0": -0.58, "r²SCAN": -1.33, "PBEsol": -1.61}, "η_in_HSE06": 0.0}, {"nucleus": "¹⁴N", "count": 1, "role": "the one with the most spin in HSE06", "place_Å": "2.12 -1.46 0.00", "neighbours": "2 Si at 1.72 Å", "spin_on_each_atom": {"HSE06": 0.788, "DD-PBE0": 0.789, "r²SCAN": 0.762, "PBEsol": 0.665}, "spin_in_its_sphere_in_HSE06": {"s": 0.018, "p": 0.512}, "isotropic_a_MHz": {"HSE06": 24.0, "DD-PBE0": 23.7, "r²SCAN": 46.9, "PBEsol": 16.9}, "core's_part_of_a_in_HSE06_MHz": -37.0, "axial_b_MHz": {"HSE06": 37.5, "DD-PBE0": 37.6, "r²SCAN": 36.9, "PBEsol": 31.4}, "principal_values_in_HSE06_MHz": [99.0, -13.7, -13.2], "axis_of_b_in_HSE06": "0.00 0.00 1.00", "quadrupole_coupling_eQVzz/h_MHz": {"HSE06": 5.24, "DD-PBE0": 5.25, "r²SCAN": 5.01, "PBEsol": 4.3}, "η_in_HSE06": 0.65}, {"nucleus": "²⁹Si", "count": 1, "place_Å": "3.67 -0.69 0.00", "from_the_nearest_atom_with_the_most_spin_Å": 1.72, "neighbours": "4 N at 1.72 to 1.73 Å", "spin_on_each_atom": {"HSE06": 0.007, "DD-PBE0": 0.007, "r²SCAN": 0.004, "PBEsol": 0.008}, "spin_in_its_sphere_in_HSE06": {"s": -0.004, "p": -0.007, "d": 0.009}, "isotropic_a_MHz": {"HSE06": 32.3, "DD-PBE0": 32.2, "r²SCAN": 32.7, "PBEsol": 25.9}, "axial_b_MHz": {"HSE06": 0.53, "DD-PBE0": 0.53, "r²SCAN": 0.44, "PBEsol": 0.66}, "principal_values_in_HSE06_MHz": [33.3, 32.1, 31.4], "axis_of_b_in_HSE06": "-0.27 0.96 0.00"}, {"nucleus": "²⁹Si", "count": 1, "place_Å": "1.86 -3.16 0.00", "from_the_nearest_atom_with_the_most_spin_Å": 1.72, "neighbours": "4 N at 1.72 to 1.73 Å", "spin_on_each_atom": {"HSE06": 0.011, "DD-PBE0": 0.011, "r²SCAN": 0.008, "PBEsol": 0.012}, "spin_in_its_sphere_in_HSE06": {"s": -0.003, "p": -0.006, "d": 0.01}, "isotropic_a_MHz": {"HSE06": 30.5, "DD-PBE0": 30.4, "r²SCAN": 30.9, "PBEsol": 23.8}, "axial_b_MHz": {"HSE06": 0.7, "DD-PBE0": 0.7, "r²SCAN": 0.69, "PBEsol": 0.77}, "principal_values_in_HSE06_MHz": [31.9, 30.4, 29.2]}, {"nucleus": "¹⁴N", "count": 2, "place_Å": "2.02 -1.36 -2.76", "from_the_nearest_atom_with_the_most_spin_Å": 2.77, "neighbours": "3 Si at 1.72 to 1.76 Å", "spin_on_each_atom": {"HSE06": 0.064, "DD-PBE0": 0.064, "r²SCAN": 0.072, "PBEsol": 0.088}, "spin_in_its_sphere_in_HSE06": {"s": 0.003, "p": 0.046}, "isotropic_a_MHz": {"HSE06": 6.62, "DD-PBE0": 6.57, "r²SCAN": 8.34, "PBEsol": 5.46}, "core's_part_of_a_in_HSE06_MHz": -3.54, "axial_b_MHz": {"HSE06": 3.75, "DD-PBE0": 3.73, "r²SCAN": 4.23, "PBEsol": 4.75}, "principal_values_in_HSE06_MHz": [14.1, 2.87, 2.86], "axis_of_b_in_HSE06": "0.03 -0.02 1.00", "quadrupole_coupling_eQVzz/h_MHz": {"HSE06": -1.9, "DD-PBE0": -1.91, "r²SCAN": -1.8, "PBEsol": -1.54}, "η_in_HSE06": 0.32}, {"nucleus": "¹⁴N", "count": 2, "place_Å": "4.49 -1.13 1.46", "from_the_nearest_atom_with_the_most_spin_Å": 2.8, "neighbours": "3 Si at 1.72 to 1.73 Å", "spin_on_each_atom": {"HSE06": 0.016, "DD-PBE0": 0.016, "r²SCAN": 0.018, "PBEsol": 0.022}, "spin_in_its_sphere_in_HSE06": {"s": 0.001, "p": 0.012}, "isotropic_a_MHz": {"HSE06": 1.44, "DD-PBE0": 1.45, "r²SCAN": 1.66, "PBEsol": 0.77}, "core's_part_of_a_in_HSE06_MHz": -0.94, "axial_b_MHz": {"HSE06": 1.16, "DD-PBE0": 1.15, "r²SCAN": 1.28, "PBEsol": 1.36}, "principal_values_in_HSE06_MHz": [3.76, 0.3, 0.27], "axis_of_b_in_HSE06": "0.75 0.36 0.55", "quadrupole_coupling_eQVzz/h_MHz": {"HSE06": -2.29, "DD-PBE0": -2.3, "r²SCAN": -2.19, "PBEsol": -2.09}, "η_in_HSE06": 0.09}, {"nucleus": "²⁹Si", "count": 2, "place_Å": "3.63 -0.69 -2.89", "from_the_nearest_atom_with_the_most_spin_Å": 3.35, "neighbours": "4 N at 1.73 to 1.75 Å", "spin_on_each_atom": {"HSE06": 0.0, "DD-PBE0": 0.0, "r²SCAN": 0.0, "PBEsol": 0.002}, "spin_in_its_sphere_in_HSE06": {"d": 0.001}, "isotropic_a_MHz": {"HSE06": 2.57, "DD-PBE0": 2.54, "r²SCAN": 3.11, "PBEsol": 3.18}, "axial_b_MHz": {"HSE06": -0.59, "DD-PBE0": -0.59, "r²SCAN": -0.61, "PBEsol": -0.55}, "principal_values_in_HSE06_MHz": [3.23, 3.1, 1.39], "axis_of_b_in_HSE06": "-0.44 -0.33 0.83"}, {"nucleus": "²⁹Si", "count": 2, "place_Å": "1.82 -3.11 -2.89", "from_the_nearest_atom_with_the_most_spin_Å": 3.34, "neighbours": "4 N at 1.73 to 1.76 Å", "spin_on_each_atom": {"HSE06": 0.0, "DD-PBE0": 0.0, "r²SCAN": 0.0, "PBEsol": 0.001}, "isotropic_a_MHz": {"HSE06": 2.38, "DD-PBE0": 2.36, "r²SCAN": 2.83, "PBEsol": 3.02}, "axial_b_MHz": {"HSE06": -0.51, "DD-PBE0": -0.51, "r²SCAN": -0.52, "PBEsol": -0.46}, "principal_values_in_HSE06_MHz": [2.92, 2.85, 1.37], "axis_of_b_in_HSE06": "0.01 0.51 0.86"}], "agreement_between_methods": {"about": "Each is against HSE06. The overlap is 1 − Σ|s − s′|/Σ(|s| + |s′|) over all atoms, and is 1 where their spins are the same. The counts and the mean are over the shells above that have a principal value of 5 MHz or more in HSE06, and the mean is of the changes' sizes, in the principal value whose axis lies nearest to that of HSE06's largest. DD-PBE0 has nearly HSE06's share of exact exchange in this host, so their agreement is little test.", "DD-PBE0": {"overlap_of_the_atoms'_spins": 1.0, "shells_with_the_same_sign_of_a": "4 of 4", "same_strongest_shell": true, "mean_change_in_the_largest_principal_value_percent": 0}, "r²SCAN": {"overlap_of_the_atoms'_spins": 0.97, "shells_with_the_same_sign_of_a": "4 of 4", "same_strongest_shell": true, "mean_change_in_the_largest_principal_value_percent": 11}, "PBEsol": {"overlap_of_the_atoms'_spins": 0.88, "shells_with_the_same_sign_of_a": "4 of 4", "same_strongest_shell": true, "mean_change_in_the_largest_principal_value_percent": 16}}, "host_crystal": {"space_group": "P6_3/m", "primitive_cell_Å": ["0.0000 0.0000 -2.9061", "3.8027 -6.5865 0.0000", "-7.6055 0.0000 0.0000"], "supercell_matrix": [[0, 2, 1], [0, 1, -1], [-4, -1, 0]], "nearest_image_Å": 13.2}, "run_times": ["a rough start in PBEsol or PBEsol+U, an HSE06 relaxation, and the couplings in HSE06 and then in the three other methods, in VASP (168 atoms): 3,894 s on 16 vCPUs (AMD EPYC)."]}